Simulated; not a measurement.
{"formula": "Ir0.5Ni0.5Ge", "space_group": "Pnma", "property": "random alloy", "of": {"alloy": "Ir1-xNixGe", "x": 0.5}, "method": {"name": "r²SCAN on a special quasirandom cell of 64 atoms, at 0 K and without the entropy of mixing", "program": "The DFT code, and icet 4.0 for the arrangement", "known_error": "We have no test on such alloys, and in our tests on eight alloys of two metals, the mixing energy missed the measured or fitted one by 17 meV per atom on average, and by 48 in Cu–Au."}, "notes": ["Neither end member was found to have moments, and the cell was calculated without spin.", "The formation energy is relative to fcc Ir, ferromagnetic fcc Ni and diamond Ge."], "structure": {"cell": {"a": 5.42, "b": 3.512, "c": 6.118}, "sites": [[{"Ir": 0.5, "Ni": 0.5}, "4c", 0.0017, 0.25, 0.2], ["Ge", "4c", 0.1902, 0.25, 0.58]], "relaxed_in": "r²SCAN", "starting_structure": "one between the relaxed IrGe and NiGe, both begun in the structure of IrGe, which is a measured one from the Crystallography Open Database"}, "values": {"mixing_energy_meV_per_atom": -25.4, "interaction_parameter_eV_per_shared_site": -0.204, "formation_energy_eV_per_atom": -0.325, "density_g_per_cm3": 11.3, "volume_Å3_per_atom": 14.56, "volume_above_vegards_law_percent": 0.9}, "ground_state": {"method": "r²SCAN", "program": "dft", "energy_above_hull_meV_per_atom": 13}, "notes_on_the_results": {"notes": ["Among measured and predicted phases the hull is of NiIrGe2 (Pmn2_1), and lies 38 meV per atom below the end members in this structure, from which the mixing energy is taken.", "The mixing energy takes the end members on the cell's own k-points, and would be −25.0 meV per atom with them on their usual meshes. In our tests on small cells of metals, the k-points left errors of up to 4 meV per atom in the mixing energy.", "The structure is the supercell's average, in IrGe's symmetry, and the atoms lie up to 0.11 Å from its sites. A learned potential took the relaxation's first steps, and DFT finished it.", "The crystal lies 13 meV per atom above another structure of this formula, one from OQMD in space group Pmn2_1. That structure has a formation energy of −0.338 eV per atom and 14.6 Å³ per atom, and is listed with 8 atoms in its primitive cell. On its own mesh of k-points, that structure's gap is zero in r²SCAN."]}, "run_times": {"this_property": ["r²SCAN single point, 5 runs (8 atoms): from 8 s (240 k-points, spin-polarised, light settings) to 22 s (72 k-points, spin-polarised) on 4 vCPUs, summing to 77 s.", "r²SCAN relaxation (8 atoms, 320 k-points, 6 steps): 6 s on 16 vCPUs (AMD EPYC).", "r²SCAN relaxation (8 atoms, 672 k-points, 6 steps): 67 s on 4 vCPUs (Intel Xeon Platinum 8259CL).", "r²SCAN single point with band energies (8 atoms, 360 k-points, bands at 305 k-points): 22 s on 4 vCPUs (Intel Xeon Platinum 8488C).", "r²SCAN single point with density of states (8 atoms, 192 k-points, 1,536-point k-mesh for the density of states): 12 s on 4 vCPUs (Intel Xeon 6975P-C).", "r²SCAN+SOC single point with density of states (8 atoms, 192 k-points, 1,536-point k-mesh for the density of states): 97 s on 4 vCPUs (Intel Xeon Platinum 8488C).", "The learned potential PET-OMat, first guess at the structure, which DFT may not use (8 atoms): 10 s on 4 vCPUs (Intel Xeon).", "r²SCAN single point, 7 runs (8 atoms): from 8 s (320 k-points, light settings) to 61 s (960 k-points) on 4 vCPUs (AMD EPYC), summing to 2.9 min.", "r²SCAN single point (64 atoms, 120 k-points): 4.5 min on 16 vCPUs (AMD EPYC).", "r²SCAN relaxation, 3 runs: from 11 s (8 atoms, 840 k-points, 5 steps) to 4.5 min (64 atoms, 48 k-points, 7 steps) on 16 vCPUs (AMD EPYC), summing to 4.8 min.", "r²SCAN single point with band energies (8 atoms, 400 k-points, bands at 345 k-points): 9 s on 16 vCPUs (AMD EPYC).", "The learned potential PET-MAD, relaxations of the shaken end members, with the choice of their supercell (64 atoms): 40 s on 4 vCPUs (AMD EPYC).", "icet and the learned potential PET-MAD, search for a special quasirandom structure, and its relaxation to start DFT from (64 atoms): 43 s on 4 vCPUs (AMD EPYC).", "Together these used 3.2 vCPU-hours.", "Of these, the runs added for a random alloy's supercell (methods run: r²SCAN, a learned potential) used 3.1 vCPU-hours.", "A calculation may also rest on runs that weren't added for it.", "Its runs, timed or not, include those on its pure end members."]}}